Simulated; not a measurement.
{"formula": "RhSbF6", "space_group": "Fm-3m", "property": "orbital make-up of the electronic states", "method": {"name": "r²SCAN, with Löwdin's projections of the states", "program": "our DFT code", "known_error": "In our tests on 61 crystals, our DFT code and VASP agreed within 0.05 eV on a centre and 1 point on a share nine times in ten, but another choice of orbitals often changes a share by 10 to 60% of itself, and typically moves a centre by 0.1 eV, or by 0.3 for an early metal's d and 0.7 for a metal's p."}, "notes": ["Our DFT code projects the states on free atoms' orbitals, made orthogonal by Löwdin's method, and our own script averages over energy, so counts and shares are approximate.", "A shell's centre is the mean energy of the middle 80% of its filled states, over all its element's atoms, and its marks are the means around their 10% and 90% points. Its count includes its share of the bonds, so a formally empty shell has one too.", "What a shell has below the lowest energy that is counted, as in the 2s bands of N, O and F, is left out, so its count can be short.", "Energies are from the valence-band top, and states are counted down to −12 eV, or −17 for Sb 5s. A shell may have gaps between its marks, so its centre is a mean and needn't be a level. Weight in a distant band can pull a mark far out, and the centre too.", "The shares of the highest filled and the lowest empty state are means over any states that are degenerate with them. Those within 0.3 eV can differ, since a flatter band nearby can outweigh that state.", "The rest of the states lies in shells that aren't named, such as most elements' outer s, or in no orbital, as between the atoms. Most metals' empty p shells aren't projected on, so their neighbours' counts and shares take in part of that weight.", "These states are calculated without spin–orbit coupling, which would split Sb 5p.", "The remaining notes are on the crystal's structure and ground state.", "In our tests on compounds of Rh, Ir, Pd, Pt or Au with oxygen or a halogen, the gap in r²SCAN was typically 30 to 50% narrower than HSE06's, which may itself be too wide.", "With spin–orbit coupling a gap in r²SCAN is usually too narrow, so it needn't be nearer the real one than the gap without."], "values": {"filled_shells": {"Rh 4d": {"electrons_per_atom": 7.1, "centre_eV": -1.41, "lower_mark_eV": -6.0, "upper_mark_eV": -0.1}, "Sb 5s": {"electrons_per_atom": 1.7, "centre_eV": -5.67, "lower_mark_eV": -9.7, "upper_mark_eV": -0.7}, "Sb 5p": {"electrons_per_atom": 0.9, "centre_eV": -6.31, "lower_mark_eV": -7.1, "upper_mark_eV": -3.2}, "F 2p": {"electrons_per_atom": 5.6, "centre_eV": -4.44, "lower_mark_eV": -6.8, "upper_mark_eV": -2.7}}, "shares_within_0.3_eV_of_the_valence_band_top_percent": {"Rh 4d": 77, "F 2p": 21, "Sb 5p": 1, "the rest": 1}, "shares_within_0.3_eV_of_the_conduction_band_bottom_percent": {"Rh 4d": 66, "F 2p": 15, "Sb 5p": 11, "the rest": 8}, "shares_of_the_highest_filled_state_percent": {"Rh 4d": 76, "F 2p": 24, "the rest": 1}, "shares_of_the_lowest_empty_state_percent": {"Rh 4d": 67, "Sb 5p": 13, "F 2p": 12, "the rest": 9}}, "structure": {"cell": {"a": 8.281}, "sites": [["Rh", "4a", 0, 0, 0], ["Sb", "4b", 0.5, 0.5, 0.5], ["F", "24e", 0.241, 0, 0]], "relaxed_in": "r²SCAN", "starting_structure": "a calculated one from the Alexandria database"}, "ground_state": {"method": "r²SCAN", "program": "our DFT code", "energy_above_hull_meV_per_atom": 118, "magnetic_order": "none"}, "run_times": {"this_property": ["Our DFT code, r²SCAN single point with density of states (8 atoms, 6×6×6 k-mesh, 12×12×12 k-mesh for the density of states): 13 s on 4 vCPUs (AMD EPYC)."]}}